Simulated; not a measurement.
{"formula": "URh6In", "space_group": "P4/mmm", "property": "plasma frequency and Fermi velocity", "method": {"name": "r²SCAN", "program": "The DFT code and BoltzTraP2 26.3.1", "known_error": "In our tests on 28 metals, its plasma frequencies missed the measured ones by 13% in the median and were mostly too high, most of all in the magnets Fe and FeSn, at 1.7 and 2.6 times the measured."}, "notes": ["BoltzTraP2 interpolated the bands from 1035 irreducible k-points. The sums over the Fermi surface are at 300 K, without spin–orbit coupling. The plasma frequency is Drude's, unscreened. All electrons are taken to have one mean free path λ, which isn't calculated. Correlations that make electrons heavier are left out.", "In reality an actinide's 5f bands are much changed by spin–orbit coupling and by correlation, which are left out, so these figures are only a rough guide wherever those bands reach the Fermi level.", "The remaining notes are on the crystal's structure and ground state.", "DFT can miss strong correlation in the 5f bands of uranium, so the real states at the Fermi level may be quite different."], "structure": {"cell": {"a": 5.586, "c": 3.965}, "sites": [["U", "1a", 0, 0, 0], ["Rh", "2f", 0, 0.5, 0], ["Rh", "4k", 0.245, 0.245, 0.5], ["In", "1c", 0.5, 0.5, 0]], "relaxed_in": "r²SCAN", "starting_structure": "a calculated one from the Alexandria database"}, "values": {"plasma_frequency_eV": 4.31, "rms_fermi_velocity_1e5_m_per_s": 4.04, "resistivity_times_mean_free_path_1e-16_ohm_m2": 11.2, "lowest_plasma_frequency_eV": 4.18, "highest_plasma_frequency_eV": 4.37, "resistivity_times_mean_free_path_along_best_axis_1e-16_ohm_m2": 11.0, "resistivity_times_mean_free_path_along_worst_axis_1e-16_ohm_m2": 11.7}, "ground_state": {"method": "r²SCAN", "program": "dft", "energy_above_hull_meV_per_atom": 0, "magnetic_order": "none"}, "notes_on_the_results": {"notes": ["The plasma frequency is 4.37 eV in the ab plane and 4.18 along c, with a root mean square of 4.31. On their own k-mesh, these sums have 0.67 states per eV and atom at the Fermi level.", "The resistivity times λ is 11.0 × 10⁻¹⁶ Ω m² in the ab plane and 11.7 along c, with a harmonic mean of 11.2."]}, "run_times": {"this_property": ["r²SCAN single point with band energies, 2 runs (8 atoms, 350 k-points): 20 s (bands at 165 k-points) and 37 s (bands at 70 k-points) on 4 vCPUs (Intel Xeon).", "r²SCAN single point with band energies, 5 runs (8 atoms, 350 k-points): from 15 s to 45 s (both of those: bands at 320 k-points) on 16 vCPUs (Intel Xeon), summing to 2.0 min.", "BoltzTraP2, band interpolation and Boltzmann transport, 4 runs (8 atoms): from 4 s (7 bands, 70 irreducible k-points) to 14 s (8 bands, 1,035 irreducible k-points) on 4 vCPUs (AMD EPYC), summing to 29 s.", "Together these used 38 vCPU-minutes."]}}